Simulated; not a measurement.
{"title": "the first reaction of H₂O₂ near the Ge–Si back bond of (*Si)₂(*SiH)GeH, on Si₀.₅Ge₀.₅(100)-(2×1), with one H on each dimer atom, at site 3", "sort": "an etchant's first reaction at a bond", "process": "chemical etching, by neutral molecules or atoms in a vacuum, with no ions, light or solvent", "equation": "the surface + H₂O₂(g) → H₂O (near the surface, with no covalent bond to it) + O (on its neighbour Si47 and a further Si55), with the surface's Si47–Si55 parted", "notation": "A star marks an atom that is bound to the rest of the solid, a dot a dangling bond, and (g) one molecule or atom in the gas.", "surface": "Si₀.₅Ge₀.₅(100)-(2×1), with one H on each dimer atom.", "molecules": ["H₂O₂, hydrogen peroxide"], "method": {"slab": "The slab was cut from the bulk crystal, with 7 atomic layers and an H-capped back. The lowest 2 layers and their H are held. For this record DFT relaxed all but the 32 held atoms of the slab's 80 (Ge₂₈Si₂₈H₂₄), in a periodic cell of 11.07 by 11.07 Å at 90° (1.22 nm²) that is 25 Å high.", "dft": "Plane-wave PAW DFT, with a cutoff of 540 eV (around which the plane waves fade out), a 2×2 mesh of k-points shifted from Γ by 0.5 and 0.5 of a step, Gaussian smearing of 0.01 eV and a dipole correction. Each gas is one molecule in a box, at the same cutoff. Structures were converged on r²SCAN+rVV10's own forces, to 0.03 eV/Å unless a doubt says otherwise, by our optimiser, in which a learned potential only chooses the next point. Each energy is then a single point with a search for lower electronic states, magnetic ones included. The values in HSE06-D3(BJ), rev-vdW-DF2 and RPBE are such single points on r²SCAN+rVV10's structures, and not those methods' own minima or saddles. RPBE has no dispersion term, so can put a state that dispersion binds, as it does a large adsorbed molecule, far too high.", "search": "Paths were searched with the potential PET-MAD (PET-MAD-S 1.6, learned from r²SCAN without spin), with D3(BJ) added. From 5 choices of reacting atoms it relaxed 107 poses with the bonds half made, tried to climb from 16 of them to saddles, and drove the bonds from 10 other starts, and found 20 paths, repeats included. The choices were of these sorts: end on; side on. 5 of the lowest paths were then tried in DFT. The record gives one that runs downhill from the gas if there is one, and otherwise the lowest, preferring those without side reactions. Each saddle has a negative curvature in DFT, and was followed down on both sides. A lower path, or another reaction altogether, may exist. Any barrier between the gas and the path's start wasn't searched for in DFT. Beside those counts, a second search from 40 new starts, with another learned potential, offered DFT no further path. Paths that begin after some other reaction were refused.", "clusters": "A value “on a cluster” is the slab's in HSE06-D3(BJ), plus the named method's less HSE06-D3(BJ)'s on H20Ge5O2Si5, which is cut from each structure around the reacting atoms, with H on its 14 cut bonds. A gas is its own cluster. Those runs are the DFT code's, all-electron and scalar-relativistic, with the functionals in x2c-TZVPPall with added diffuse functions, and with no counterpoise correction. Whatever the cluster leaves out, such as most of a molecule's binding by dispersion, stays the hybrid's. As a test of the cut, the change from r²SCAN+rVV10 to HSE06-D3(BJ) in the barrier differs by 0.04 eV between cluster and slab, or 7% of that value.", "zero_point_terms": "They are harmonic, from the vibrations of 14 atoms at and around the reacting bonds, with all the others held.", "warnings": "The optimiser's points go through the program's interface for dynamics, which can warn of a trajectory's energy whenever the search jumps to an unrelated structure. A real change of electronic state at a given structure shows against its single point, and is then listed as a doubt."}, "known_errors": ["Where 17 saddles from the same search were set against experiments, mostly for small molecules on silicon and metals, r²SCAN+rVV10's energy from the gas was off by 0.38 eV on average (70% of their mean size), and too low in 16. Against seven measured activation energies of eliminations from silanes, halodisilanes and germanes in the gas, r²SCAN+rVV10 with zero-point terms was off by 0.18 eV on average (8%), and missed our mark on the changes between like reactions (0.28 eV off, or about 100% of their mean size). On those molecules ωB97M-V (7%) and CCSD(T) (5%) met our marks. The highest step of one atom's removal didn't predict the measured activation energies of eight whole etches of Si and SiO₂, and missed our mark. Three of those, all by halogens or their atoms, had a stage for which no path to a stable product was found, and the other five were off by 0.8 eV on average (about 80%).", "In a random 44 steps with a whole barrier, a harder search from another seed moved that by a mean 0.04 eV (3%), and lowered no highest saddle by over 0.05 eV, but in two it found only a barrier 0.3 or 0.5 eV (5 or 48%) higher. Of eight with a partial or stray path, it lowered one by 1.05 eV (75% of those barriers' mean). Of 11 with no barrier, it gave a saddle in one. ", "Energies are electronic ones, extrapolated to no smearing, with no zero-point, thermal or entropy terms and no spin–orbit coupling. They hold for this slab and coverage, and the slab's size wasn't varied for this case.", "Only this bond was searched, so the etchant may react more easily at another. "], "doubts": ["The alloy is one random arrangement, with each layer half Ge and every dimer Si–Ge, whereas Ge gathers at a real face.", "Some of these results are doubtful; see the notes after them."], "reacting_bonds": {"mechanism_searched": "A search for the cleavage of just this bond found no path from the whole etchant and surface. So this one asked only for one O–O bond's parting beside it, and the equation tells what followed.", "how_the_search_began": "side on", "bonds_to_break": ["O81–O82"], "pairs_that_the_search_drew_together": ["Ge50–O81", "Si47–O82"], "bonds_free_to_break_or_stay": ["Ge50–Si47"]}, "outcome": "One saddle was found on the path.", "values": [{"quantity": "barrier", "definition": "The energy of the saddle less that of the adsorbed complex. The path itself starts 0.07 eV above the latter, and no barrier between those two was calculated.", "eV": {"r²SCAN+rVV10": 0.59, "HSE06-D3(BJ)": 1.02, "rev-vdW-DF2": 0.46, "RPBE": 0.73, "ωB97M-V on a cluster": 1.19}, "agreement": "The slab's 3 methods with dispersion span 0.56 eV, or 95% of r²SCAN+rVV10's value.", "zero_point_term_to_add_eV": {"r²SCAN+rVV10": -0.06}}, {"quantity": "saddle's energy from the gas", "definition": "The energy of the saddle less that of the reactants apart. It's negative where the saddle lies below the gas's level.", "eV": {"r²SCAN+rVV10": 0.29, "HSE06-D3(BJ)": 0.75, "rev-vdW-DF2": 0.19, "RPBE": 0.85, "ωB97M-V on a cluster": 0.93}, "agreement": "The slab's 3 methods with dispersion agree on the sign, and span 0.56 eV, or 193% of r²SCAN+rVV10's value. RPBE, without dispersion, has the same sign as r²SCAN+rVV10.", "zero_point_term_to_add_eV": {"r²SCAN+rVV10": -0.03}}, {"quantity": "reverse barrier", "definition": "The energy of the saddle less that of the path's end.", "eV": {"r²SCAN+rVV10": 5.38, "HSE06-D3(BJ)": 5.66, "rev-vdW-DF2": 4.94, "RPBE": 4.91, "ωB97M-V on a cluster": 6.13}, "agreement": "The slab's 3 methods with dispersion span 0.72 eV, or 13% of r²SCAN+rVV10's value.", "zero_point_term_to_add_eV": {"r²SCAN+rVV10": -0.08}}, {"quantity": "largest rise", "definition": "Each method's own largest rise from one state to a later one, between the reactants and the products, among the states that it calculated. In r²SCAN+rVV10 it's from the adsorbed complex to the saddle.", "eV": {"r²SCAN+rVV10": 0.59, "HSE06-D3(BJ)": 1.02, "rev-vdW-DF2": 0.46, "RPBE": 0.85, "ωB97M-V on a cluster": 1.19}, "agreement": "The slab's 3 methods with dispersion span 0.56 eV, or 95% of r²SCAN+rVV10's value.", "zero_point_term_to_add_eV": {"r²SCAN+rVV10": -0.06}}, {"quantity": "adsorption energy", "definition": "The energy of the adsorbed complex less that of the reactants apart. It's negative where the gas binds, before it reacts. Only places near the reacting sites were searched.", "eV": {"r²SCAN+rVV10": -0.3, "HSE06-D3(BJ)": -0.27, "rev-vdW-DF2": -0.27, "RPBE": 0.12, "ωB97M-V on a cluster": -0.26}, "agreement": "The slab's 3 methods with dispersion agree on the sign, and span 0.03 eV, or 10% of r²SCAN+rVV10's value. RPBE, without dispersion, has the opposite sign to r²SCAN+rVV10.", "zero_point_term_to_add_eV": {"r²SCAN+rVV10": 0.03}}, {"quantity": "reaction energy", "definition": "The energy of the path's end less that of the reactants apart. It's negative where the step releases energy. The product is the minimum in which this path ends, and may not be the lowest.", "eV": {"r²SCAN+rVV10": -5.09, "HSE06-D3(BJ)": -4.91, "rev-vdW-DF2": -4.76, "RPBE": -4.06, "ωB97M-V on a cluster": -5.2}, "agreement": "The slab's 3 methods with dispersion agree on the sign, and span 0.33 eV, or 6% of r²SCAN+rVV10's value. RPBE, without dispersion, has the same sign as r²SCAN+rVV10.", "zero_point_term_to_add_eV": {"r²SCAN+rVV10": 0.05}}], "rate_constants": {"about": "log₁₀ of rates in s⁻¹ over one saddle at one site, by harmonic transition-state theory. Each takes its method's energies, and r²SCAN+rVV10's quantum vibrations of the atoms that the zero-point terms cover, with those under 50 cm⁻¹ raised to that. The spread is that of the methods with dispersion. It isn't the whole error, since tunnelling, other paths, anharmonic motion and the other atoms' entropy are left out. None is given where a barrier is too low for the theory, or from a molecule that the method binds by under 3kT. They haven't been checked against measurements, and aren't rates of growth or etching.", "tables": [{"of": "From the gas over the saddle. It's for a free site and an ideal gas at 1 Torr, and holds while adsorbed molecules mostly desorb again. None is given where they would mostly fill the site.", "rates": [{"celsius": 25, "log10_per_second": {"r²SCAN+rVV10": -2.6, "HSE06-D3(BJ)": -10.3, "rev-vdW-DF2": -0.9, "RPBE": -12.0, "ωB97M-V on a cluster": -13.4}, "spread_in_decades": 12.5}, {"celsius": 250, "log10_per_second": {"r²SCAN+rVV10": -0.5, "HSE06-D3(BJ)": -4.8, "rev-vdW-DF2": 0.5, "RPBE": -5.8, "ωB97M-V on a cluster": -6.6}, "spread_in_decades": 7.1}, {"celsius": 600, "log10_per_second": {"r²SCAN+rVV10": 0.9, "HSE06-D3(BJ)": -1.7, "rev-vdW-DF2": 1.5, "RPBE": -2.3, "ωB97M-V on a cluster": -2.7}, "spread_in_decades": 4.2}]}, {"of": "From the adsorbed complex over the saddle. The molecule can desorb instead, so this doesn't rank gases by how readily they react.", "rates": [{"celsius": 25, "log10_per_second": {"r²SCAN+rVV10": 2.6, "HSE06-D3(BJ)": -4.5, "rev-vdW-DF2": 4.9, "RPBE": null, "ωB97M-V on a cluster": -7.5}, "spread_in_decades": 12.4}, {"celsius": 250, "log10_per_second": {"r²SCAN+rVV10": 6.6, "HSE06-D3(BJ)": 2.5, "rev-vdW-DF2": 7.9, "RPBE": null, "ωB97M-V on a cluster": 0.8}, "spread_in_decades": 7.1}, {"celsius": 600, "log10_per_second": {"r²SCAN+rVV10": 8.7, "HSE06-D3(BJ)": 6.3, "rev-vdW-DF2": 9.5, "RPBE": null, "ωB97M-V on a cluster": 5.3}, "spread_in_decades": 4.2}]}, {"of": "Backwards from the path's end over the saddle.", "rates": [{"celsius": 25, "log10_per_second": {"r²SCAN+rVV10": -77.0, "HSE06-D3(BJ)": -81.8, "rev-vdW-DF2": -69.7, "RPBE": -69.1, "ωB97M-V on a cluster": -89.7}, "spread_in_decades": 20.0}, {"celsius": 250, "log10_per_second": {"r²SCAN+rVV10": -38.4, "HSE06-D3(BJ)": -41.1, "rev-vdW-DF2": -34.1, "RPBE": -33.8, "ωB97M-V on a cluster": -45.6}, "spread_in_decades": 11.5}, {"celsius": 600, "log10_per_second": {"r²SCAN+rVV10": -17.8, "HSE06-D3(BJ)": -19.4, "rev-vdW-DF2": -15.2, "RPBE": -15.1, "ωB97M-V on a cluster": -22.1}, "spread_in_decades": 6.9}]}]}, "states": {"about": "All of these are r²SCAN+rVV10's, unless a key names another method. An atom's number is its place in the cell, and a bonded neighbour is any atom within about 1.3 times the sum of the covalent radii, which at a saddle can be a mere contact. Energies count from the surface before the step, with any arriving gas far away. An imaginary wavenumber is from DFT's curvature along a direction that the optimiser's model gave, so its size is a lower limit. Stiff vibrations are the harmonic ones above 1300 cm⁻¹, of the atoms around the reacting bonds alone. Bader's charges are left out where their basins were doubtful, and on a slab with covalent bonds between like atoms, where their signs can mislead. Löwdin's are on another scale, and are too positive by the electrons that their orbitals miss, as their mean shows. A slab's gap and edges are those of the whole thin slab at its k-points, surface states and underside included, so they aren't the material's own. Those points omit Γ, so they can overstate even the slab's gap, and serve only to compare states. Where a molecule has no bound empty level, its LUMO is a state of its box. The dipole is the whole cell's, and is positive where its positive end is on top.", "in_order": [{"state": "the surface before the step", "is": "a minimum", "lengths_Å": {"Ge50–Si47": 2.4}, "stiff_vibrations_per_cm": [2062, 2158, 2162], "bonded_neighbours_Å": {"Si47": "Si55 2.35, Ge38 2.38, Ge50 2.40, Ge39 2.41", "Ge50": "H74 1.54, Si47 2.40, Si42 2.41, Si53 2.44"}, "loewdin_charges_e": {"Si47": 0.09, "Ge50": 0.02, "mean of all atoms": 0.03}, "gap_eV": {"r²SCAN+rVV10": 1.68, "HSE06-D3(BJ)": 2.07}, "band_edges_from_the_vacuum_eV": {"r²SCAN+rVV10": {"highest_filled": -5.06, "lowest_empty": -3.38}, "HSE06-D3(BJ)": {"highest_filled": -5.27, "lowest_empty": -3.2}}, "dipole_e_Å": 0.01}, {"state": "the arriving gas", "is": "a molecule of H₂O₂", "lengths_Å": {"O81–O82": 1.45}, "stiff_vibrations_per_cm": [1335, 1441, 3755, 3759], "bonded_neighbours_Å": {"O81": "H83 0.97, O82 1.45", "O82": "H84 0.97, O81 1.45"}, "loewdin_charges_e": {"O81": -0.36, "O82": -0.36, "mean of all atoms": 0.04}, "homo_lumo_gap_eV": {"r²SCAN+rVV10": 5.96, "HSE06-D3(BJ)": 7.36}}, {"state": "the adsorbed complex", "is": "a minimum off the path, the lowest that was found with the gas whole, which may lie at another site", "energy_eV": -0.3, "lengths_Å": {"O81–O82": 1.45, "H84–H74": 1.84, "H83–H79": 2.04}, "stiff_vibrations_per_cm": [1361, 1427, 2001, 2102, 2161, 3635, 3672], "bonded_neighbours_Å": {"H74": "Ge50 1.55", "H79": "Si55 1.50", "O81": "H83 0.97, O82 1.45", "O82": "H84 0.97, O81 1.45", "H83": "O81 0.97", "H84": "O82 0.97"}, "loewdin_charges_e": {"H74": -0.06, "H79": -0.07, "O81": -0.35, "O82": -0.34, "H83": 0.42, "H84": 0.42, "mean of all atoms": 0.03}, "gap_eV": {"r²SCAN+rVV10": 1.67, "HSE06-D3(BJ)": 2.06}, "dipole_e_Å": -0.05}, {"state": "the path's start", "is": "a minimum", "energy_eV": -0.23, "lengths_Å": {"O81–O82": 1.45, "Ge50–O81": 3.92, "Si47–O82": 3.36, "Ge50–Si47": 2.4}}, {"state": "the saddle", "is": "a saddle", "energy_eV": 0.29, "lengths_Å": {"O81–O82": 1.7, "Ge50–O81": 3.56, "Si47–O82": 2.0, "Ge50–Si47": 2.4}, "imaginary_wavenumber_per_cm": 385, "stiff_vibrations_per_cm": [2022, 2151, 2159, 3642, 3732], "bonded_neighbours_Å": {"Si47": "O82 2.00, Ge50 2.40, Ge39 2.43, Ge38 2.49, Si55 2.43", "Ge50": "H74 1.54, Si42 2.40, Si47 2.40, Si53 2.43", "O81": "H83 0.97", "O82": "H84 0.97, Si47 2.00"}, "loewdin_charges_e": {"Si47": 0.33, "Ge50": 0.01, "O81": -0.47, "O82": -0.41, "mean of all atoms": 0.03}, "gap_eV": {"r²SCAN+rVV10": 0.93, "HSE06-D3(BJ)": 1.4}, "dipole_e_Å": 0.1}, {"state": "the path's end", "is": "a minimum", "energy_eV": -5.09, "lengths_Å": {"O81–O82": 2.84, "Ge50–O81": 3.86, "Si47–O82": 1.66, "Ge50–Si47": 2.37}, "stiff_vibrations_per_cm": [1635, 2047, 2163, 2177, 3682, 3859], "bonded_neighbours_Å": {"Si47": "O82 1.66, Ge50 2.37, Ge38 2.39, Ge39 2.39", "Ge50": "H74 1.54, Si42 2.37, Si47 2.37, Si53 2.44", "O81": "H83 0.96, H84 0.97", "O82": "Si55 1.65, Si47 1.66"}, "loewdin_charges_e": {"Si47": 0.64, "Ge50": -0.01, "O81": -0.72, "O82": -0.78, "mean of all atoms": 0.03}, "gap_eV": {"r²SCAN+rVV10": 1.76, "HSE06-D3(BJ)": 2.16}, "dipole_e_Å": 0.01, "other_bonds_since_the_reactants": "Si55–O82 and O81–H84 formed, and Si47–Si55 and O82–H84 parted"}]}, "structures": {"about": "Positions in Å of the reacting groups and the atoms that hold them, with the vacuum along +z. The minima and saddles are r²SCAN+rVV10's. The slab is periodic in its plane, so two bonded atoms may be printed a cell apart.", "the path's start": "Ge38 11.04 8.34 12.37; Ge39 8.34 11.06 12.66; Si42 7.00 6.84 13.85; Si47 9.79 9.62 13.95; Ge50 8.81 7.78 15.13; Si53 10.53 6.05 15.13; Si55 11.62 10.59 15.07; H74 8.38 8.12 16.57; O81 7.55 11.07 16.86; O82 9.00 11.17 16.82; H83 7.44 10.47 17.60; H84 9.11 12.12 16.98", "the saddle": "Ge38 11.01 8.41 12.45; Ge39 8.34 11.04 12.65; Si42 6.99 6.81 13.84; Si47 9.70 9.68 14.14; Ge50 8.80 7.69 15.15; Si53 10.55 6.00 15.12; Si55 11.73 10.59 15.12; H74 8.35 7.94 16.60; O81 7.58 10.77 16.43; O82 9.15 10.66 15.80; H83 7.70 10.06 17.08; H84 9.27 11.63 15.73", "the path's end": "Ge38 11.06 8.38 12.42; Ge39 8.29 11.05 12.62; Si42 6.93 6.77 13.80; Si47 9.59 9.52 13.92; Ge50 8.69 7.67 15.10; Si53 10.51 6.04 15.14; Si55 11.95 10.76 15.37; H74 8.28 8.08 16.52; O81 8.10 11.15 16.66; O82 10.37 10.32 15.16; H83 7.76 10.39 17.13; H84 8.98 10.87 16.36"}, "notes_on_the_results": {"doubts": ["By the path's end, Si47–Si55 and O82–H84 parted too. The search didn't ask for that, and the energies include it."]}, "run_times": ["search for the step's paths with the learned potential PET-MAD and D3(BJ), 2 runs (84 atoms): 1,269 to 5,881 s each on 16 vCPUs (AMD EPYC, Intel Xeon).", "starts for a second search with the learned potential PET-MAD and D3(BJ), 2 runs (84 atoms): 208 to 240 s each on 8 vCPUs (AMD EPYC).", "searches for saddles and their ends with a learned potential, and not DFT, 2 runs (84 atoms): 129 to 173 s each on one shared H100.", "r²SCAN+rVV10 relaxation, with the learned potential PET-MAD choosing the steps, 13 runs (80 to 84 atoms): 53 to 574 s each on 16 vCPUs (AMD EPYC, Intel Xeon).", "r²SCAN+rVV10 single point, with a search for lower electronic states, 16 runs (80 to 84 atoms): 67 to 234 s each on 16 vCPUs (AMD EPYC, Intel Xeon).", "r²SCAN+rVV10 relaxation of a molecule in the DFT code, with the learned potential PET-MAD choosing the steps (4 atoms): 34 s on 8 vCPUs (Intel Xeon).", "r²SCAN+rVV10 single point of a molecule in the DFT code, with a search for lower electronic states (4 atoms): 22 s on 8 vCPUs (AMD EPYC).", "r²SCAN+rVV10 search for saddles and their ends in the DFT code, with the learned potential PET-MAD choosing the steps, 2 runs (84 atoms): 1,345 to 5,680 s each on 16 vCPUs (AMD EPYC).", "search for the lowest product with the learned potential PET-MAD and D3(BJ) (84 atoms): 327 s on 16 vCPUs (AMD EPYC).", "rev-vdW-DF2 single point of a molecule in the DFT code, with a search for lower electronic states (4 atoms): 14 s on 8 vCPUs (AMD EPYC).", "RPBE single point of a molecule in the DFT code, with a search for lower electronic states (4 atoms): 11 s on 8 vCPUs (AMD EPYC).", "HSE06-D3(BJ) single point of a molecule in the DFT code, with a search for lower electronic states (4 atoms): 21 s on 8 vCPUs (AMD EPYC).", "ωB97M-V single point of a molecule in the DFT code, with a search for lower electronic states (4 atoms): 61 s on 8 vCPUs (AMD EPYC).", "rev-vdW-DF2 single point, with a search for lower electronic states, 3 runs (80 to 84 atoms): 72 to 121 s each on 16 vCPUs (AMD EPYC, AMD EPYC 9755, Intel Xeon).", "RPBE single point, with a search for lower electronic states, 3 runs (80 to 84 atoms): 66 to 140 s each on 16 vCPUs (AMD EPYC, AMD EPYC 9755, Intel Xeon).", "HSE06-D3(BJ) single point, with a search for lower electronic states (80 atoms): 17 s on one H200.", "ωB97M-V single point, with a search for lower electronic states (80 atoms): 38 s on one H200.", "HSE06-D3(BJ) single point, with a search for lower electronic states, 2 runs (84 atoms): 418 to 1,003 s each on 16 vCPUs (AMD EPYC, AMD EPYC 9755).", "ωB97M-V single point, with a search for lower electronic states, 2 runs (84 atoms): 1,783 to 3,281 s each on 16 vCPUs (AMD EPYC 9R45, Intel Xeon).", "r²SCAN+rVV10 force constants by finite differences in the DFT code, 7 runs (80 to 84 atoms): 696 to 3,637 s each on 16 vCPUs (AMD EPYC, AMD EPYC 9755, Intel Xeon).", "r²SCAN+rVV10 force constants by finite differences in the DFT code (4 atoms): 80 s on 8 vCPUs (AMD EPYC).", "rev-vdW-DF2 single points on 3 structures in the DFT code, with a search for lower electronic states (84 atoms): 236 s on 16 vCPUs (Intel Xeon).", "RPBE single points on 3 structures in the DFT code, with a search for lower electronic states (84 atoms): 141 s on 16 vCPUs (AMD EPYC).", "HSE06-D3(BJ) single points on 3 structures in the DFT code, with a search for lower electronic states (84 atoms): 2,007 s on 16 vCPUs (AMD EPYC).", "single points of a molecule or a capped cluster in HSE06-D3(BJ), ωB97M-V, r²SCAN+rVV10, in a triple-zeta basis, in the DFT code, 5 runs (4 to 32 atoms): 7 to 202 s each on 8 vCPUs (AMD EPYC, Intel Xeon).", "search for open lines to the bond with the learned potential PET-MAD and D3(BJ) (84 atoms): 635 s on 16 vCPUs (AMD EPYC).", "r²SCAN+rVV10 search for a direct attack in the DFT code, with the learned potential PET-MAD choosing the steps (84 atoms): 736 s on 16 vCPUs (Intel Xeon).", "search for an intact product with the learned potential PET-MAD and D3(BJ) (84 atoms): 313 s on 16 vCPUs (Intel Xeon)."]}